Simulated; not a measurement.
{"formula": "NbV2As3", "space_group": "Pmc2_1", "property": "electric field gradients and quadrupole couplings", "method": {"name": "r²SCAN", "program": "dft", "known_error": "In our tests on 74 crystals, none a known magnet or with a U, 83 quadrupole couplings lay typically 10% from the measured ones, but small ones can be far off, and in four salts with nearly degenerate d orbitals Fe's Mössbauer splittings were mostly 1.6 to 3 times too large."}, "notes": ["The gradients are for atoms at rest. Vzz is the tensor's principal value of largest size. A coupling is the size of eQVzz/h, for the isotope's tabulated quadrupole moment Q (Stone, IAEA, INDC(NDS)-0833, 2021). A site's number counts its element's sites in the structure's order.", "The gradients are those of the magnetic state, whose order, uneven filling of the orbitals or slight distortion can give a site a gradient or an asymmetry that the structure's symmetry forbids. Where it makes a site's atoms differ, the largest is given. An NQR line leaves out the hyperfine field of that order, which would split it."], "caution": "Some of these results are doubtful; see the notes after them.", "structure": {"cell": {"a": 3.43, "b": 9.662, "c": 5.946}, "sites": [["Nb", "2a", 0, 0.111, 0], ["V", "2a", 0, 0.2202, 0.487], ["V", "2b", 0.5, 0.4687, 0.5013], ["As", "2a", 0, 0.3816, 0.7985], ["As", "2b", 0.5, 0.0691, 0.6652], ["As", "2b", 0.5, 0.2871, 0.1936]], "relaxed_in": "r²SCAN", "starting_structure": "a calculated one from the Alexandria database"}, "values": {"sites": {"Nb": {"Vzz_1e21_V_per_m2": -2.92, "asymmetry": 0.88, "isotope": "93Nb", "quadrupole_coupling_size_MHz": 22.6, "highest_NQR_line_MHz": 3.52}, "V1": {"Vzz_1e21_V_per_m2": -2.03, "asymmetry": 0.87, "isotope": "51V", "quadrupole_coupling_size_MHz": 2.55, "highest_NQR_line_MHz": 0.503}, "V2": {"Vzz_1e21_V_per_m2": 3.42, "asymmetry": 0.82, "isotope": "51V", "quadrupole_coupling_size_MHz": 4.3, "highest_NQR_line_MHz": 0.855}, "As1": {"Vzz_1e21_V_per_m2": -12.3, "asymmetry": 0.6, "Vzz_axis": "towards a neighbouring V", "isotope": "75As", "quadrupole_coupling_size_MHz": 92.7, "highest_NQR_line_MHz": 49.0}, "As2": {"Vzz_1e21_V_per_m2": 3.66, "asymmetry": 0.21, "Vzz_axis": "at 84° to its shortest bond (to V)", "isotope": "75As", "quadrupole_coupling_size_MHz": 27.5, "highest_NQR_line_MHz": 13.9}, "As3": {"Vzz_1e21_V_per_m2": -5.49, "asymmetry": 0.31, "Vzz_axis": "at 31° to its shortest bond (to V)", "isotope": "75As", "quadrupole_coupling_size_MHz": 41.3, "highest_NQR_line_MHz": 21.0}}}, "ground_state": {"method": "r²SCAN", "program": "dft", "energy_above_hull_meV_per_atom": 57, "magnetic_order": "antiferromagnetic"}, "notes_on_the_results": {"notes": ["By Löwdin's projections, As1's p orbital along the axis of Vzz holds 1.35 electrons, and the two across it 1.21 each on average; As2's p orbital along the axis of Vzz holds 1.19 electrons, and the two across it 1.25 each on average; As3's p orbital along the axis of Vzz holds 1.31 electrons, and the two across it 1.22 each on average. These counts move charge from anions to cations, so they compare only between sites with like neighbours, and to about 0.03 electron. In our tests an imbalance of under 0.2 electron followed the gradient poorly.", "At Nb, V1 and V2, a coarser mesh of k-points may change the gradient by up to a quarter, or by 0.04 × 10²¹ V/m² where it is small.", "Where the asymmetry is near 1, Vzz's sign and axis say little.", "The remaining notes are on the crystal's structure and ground state.", "Only some starts reach its moments, and DFT often gives such a metal moments that the real one lacks, so this one's may not be real.", "The ground state's bands, in r²SCAN, touch or overlap only slightly, and that functional can close a real gap."]}, "run_times": {"this_property": ["r²SCAN single point with electric field gradients, 2 runs (12 atoms, spin-polarised): 1.7 min (440 k-points) and 3.8 min (960 k-points) on 16 vCPUs (AMD EPYC).", "r²SCAN single point (12 atoms, 440 k-points, spin-polarised): 68 s on 16 vCPUs (AMD EPYC).", "Together these used 1.8 vCPU-hours."]}}